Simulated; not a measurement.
{"formula": "ZrNi6Si4", "space_group": "P-6m2", "property": "relaxed structure and formation energy", "method": {"name": "r²SCAN", "program": "dft", "known_error": "On alloys and other crystals with few anions or none in our tests, it missed measured formation enthalpies by 0.05 eV per atom and volumes by 1.5% on average. Its competing phases and elements may have used any of our builds. Put on one zero, their energies agreed within 0.13 meV per atom in nine of ten, but about one magnetic run in fifty ended in another state."}, "notes": ["A learned potential took the relaxation's first steps, and DFT finished it. No distortion of lower symmetry was looked for, except any that an order of spins or orbitals brings, so the crystal may be unstable against one.", "The hull is built from a list of measured and predicted phases of these elements, in the same method. Most of those were relaxed by a learned potential and then loosely by DFT, which in a few left the potential's cell as it was.", "In our tests the cohesive energies of 22 transition metals missed by 0.4 eV per atom on average, and a compound carries its elements' errors in proportion.", "The states at the Fermi level are averaged over about 0.1 eV.", "A label such as Ni1 counts that element's sites, in the structure's order.", "The formation energy is relative to ω-Zr (lower in r²SCAN than its usual form), ferromagnetic fcc Ni and diamond Si.", "Our list of phases has no other structure of this formula, so none was compared."], "structure": {"cell": {"a": 6.522, "c": 3.592}, "sites": [["Zr", "1a", 0, 0, 0], ["Ni", "3j", 0.5347, 0.4653, 0], ["Ni", "3k", 0.2022, 0.7978, 0.5], ["Si", "1c", "1/3", "2/3", 0], ["Si", "3k", 0.8066, 0.1934, 0.5]], "relaxed_in": "r²SCAN", "before_relaxation": {"source": "a guess, made by putting other elements into another crystal's structure, and relaxing or resizing it with learned potentials", "space_group": "P-6m2", "cell": {"a": 6.524, "c": 3.583}, "sites": [["Zr", "1a", 0, 0, 0], ["Ni", "3j", 0.535, 0.465, 0], ["Ni", "3k", 0.202, 0.798, 0.5], ["Si", "1c", "1/3", "2/3", 0], ["Si", "3k", 0.8064, 0.1936, 0.5]]}}, "values": {"formation_energy_eV_per_atom": -0.671, "energy_above_hull_meV_per_atom": 1, "cohesive_energy_eV_per_atom": 5.42, "band_gap_eV": 0.0, "states_at_fermi_level_per_eV_per_atom": 0.7, "unenhanced_sommerfeld_coefficient_mJ_per_K2_per_mol_of_atoms": 1.66, "density_g_per_cm3": 6.97, "volume_Å3_per_atom": 12.03, "magnetic_order": "none", "dimensions_of_bonding": 3, "is_polar": false, "nearest_neighbours_Å": {"Ni–Si": 2.24, "Zr–Si": 2.83}, "neighbours": {"Zr": "6 Si at 2.83 Å, 12 Ni (6 at 2.91 and 6 at 3.28 Å) and 2 Zr at 3.59 Å", "Ni1": "5 Si (1 at 2.27 and 4 at 2.36 Å), 6 Ni (2 at 2.58 and 4 at 2.69 Å) and 2 Zr at 3.28 Å", "Ni2": "4 Si (2 at 2.24 and 2 at 2.33 Å), 6 Ni (2 at 2.57 and 4 at 2.69 Å) and 2 Zr at 2.91 Å [distorted cuboctahedron]", "Si1": "9 Ni (3 at 2.27 and 6 at 2.33 Å) [tricapped trigonal prism]", "Si2": "6 Ni (2 at 2.24 and 4 at 2.36 Å), 2 Si at 2.74 Å and 2 Zr at 2.83 Å"}, "lowest_mixture_of_other_formulas": [{"formula": "Ni2Si", "space_group": "Pnma", "share_of_atoms": 0.545, "formation_energy_eV_per_atom": -0.529, "structure_is_from": "the Materials Project"}, {"formula": "ZrNi2Si2", "space_group": "I4/mmm", "share_of_atoms": 0.455, "formation_energy_eV_per_atom": -0.844, "structure_is_from": "the Materials Project"}], "energy_above_that_mixture_meV_per_atom": 1}, "notes_on_the_results": {"notes": ["The relaxed crystal is itself among the listed phases, one built by analogy with a form of LiNi₆Si₄.", "No lower state came from starting with parallel or opposed spins."]}, "run_times": {"relaxation_and_ground_state": ["The learned potential PET-OMat, first guess at the structure, which DFT may not use (11 atoms): 8 s on 4 vCPUs (Intel Xeon).", "r²SCAN single point, 9 runs (11 atoms): from 9 s (360 k-points, light settings) to 40 s (360 k-points, spin-polarised, light settings) on 4 vCPUs (AMD EPYC), summing to 3.5 min.", "r²SCAN single point, 3 runs (spin-polarised, light settings): from 13 s (11 atoms, 360 k-points) to 33 s (22 atoms, 180 k-points) on 16 vCPUs (AMD EPYC), summing to 64 s.", "r²SCAN relaxation (11 atoms, 396 k-points, 6 steps): 9 s on 16 vCPUs (AMD EPYC).", "r²SCAN single point with band energies (11 atoms, 396 k-points, bands at 148 k-points): 12 s on 16 vCPUs (AMD EPYC).", "Together these used 37 vCPU-minutes."]}}